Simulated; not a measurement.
{"material": "amorphous In₅₅Si₂₆W₁₉ oxide", "family": "amorphous oxide semiconductors", "design": {"base": "In", "second": "Si", "second_percent": 26, "third": "W", "third_percent": 19, "fourth": null, "fourth_percent": 0}, "nominal_atomic_percent": {"In": 18.87, "O": 65.69, "Si": 8.92, "W": 6.52}, "method": "The learned potential PET-MAD-S 1.6 cooled 6 melts of about 98 atoms (starting temperature 3600 to 4300 K) at 79 to 96 K/ps, with its pressure corrected to DFT's, to 45% of their starting temperature, and then to 300 K in a few ps. r²SCAN+rVV10 then relaxed each glass's atoms and volume at 0 K. Springs kept the hot anions from pairing. So fast a quench leaves more disorder than a real glass has, and the composition may really crystallise or unmix. VASP then calculated the cells in r²SCAN+rVV10 at one k-point, without spin. A cell counts as relaxed if no force is over 0.15 eV/Å. A learned potential proposes how the ions follow a strain or a field, and directions in which it slides are pinned. That can leave one cell's modulus a fifth too high. The moduli are Voigt's averages, an upper bound. Neighbours are counted within 1.32 times the cation's usual distance to its three nearest anions, and their means are over the cations. The mean bond length averages each kind of bond's median. The formation energy is from the elements' crystals and molecules, whose runs had their own cutoff and k-meshes, with no correction. The electrons' responses are plain r²SCAN's. The spectrum is of independent electrons on a finer mesh, with the empty bands raised by HSE06's shift. Tauc's line is fitted where α is 30,000 to 200,000 per cm, and no gap is given where it ends well below the cells' lowest transitions. The index is at 633 nm, from ε∞ in a finite field, with that spectrum's dispersion.", "check_against_measurements": {"summary": "Against measurements on dense films and bulk glasses of oxides and oxynitrides, this method's mean error, and its root-mean-square error in a change, were: density 1% low and 5% (45 cases); Young's modulus 18% low and 21% (29 cases); index 1% high and 3% (34 cases); dielectric constant κ 3% low and 37% (76 cases); Tauc gap 13% low and 23% (31 cases, and 1 with no value). Over amorphous materials of all sorts, they were 1% high and 2% for 50 bond lengths, and 1% high and 13% for 53 coordination numbers. No formation energy or thermal conductivity was compared.", "properties": {"density": {"bar": "met", "least_change_taken_as_resolved": "12%"}, "Young's modulus": {"bar": "missed, with an error in a change of 21% (23% among films), against a bar of 11% and 64% for predicting no change", "least_change_taken_as_resolved": "26%"}, "refractive index": {"bar": "missed, with an error in a change of 4.1% among films, against a bar of 3.5% and 19% for predicting no change", "least_change_taken_as_resolved": "7%"}, "dielectric constant κ": {"bar": "missed, with an error in a change of 37% (45% among films), against a bar of 15% and 90% for predicting no change", "least_change_taken_as_resolved": "57%"}, "mean bond length": {"bar": "missed, with an error in a change of 2.7% among films, against a bar of 2% and 22% for predicting no change", "least_change_taken_as_resolved": "4%"}, "mean coordination number": {"bar": "missed, with an error in a change of 13% (15% among films), against a bar of 10% and 69% for predicting no change", "least_change_taken_as_resolved": "17%"}}}, "density_g_per_cm3": {"mean": 5.687, "standard_error": 0.064, "cells": 6}, "youngs_modulus_gpa": {"mean": 80.631, "standard_error": 4.104, "cells": 6}, "refractive_index": {"mean": 1.88, "standard_error": 0.009, "cells": 4}, "static_dielectric_constant": {"mean": 11.155, "standard_error": 0.253, "cells": 4}, "tauc_gap_ev": {"mean": 4.006, "standard_error": 0.059, "cells": 4}, "mean_coordination": {"mean": 5.059, "standard_error": 0.041, "cells": 6}, "mean_bond_length_angstrom": {"mean": 1.983, "standard_error": 0.005, "cells": 6}, "formation_energy_ev_per_atom": {"mean": -2.21, "standard_error": 0.007, "cells": 6}, "reuss_lower_bound_on_youngs_modulus_gpa": 69.799, "neighbours": {"In": {"O": {"number": 5.58, "median_distance_angstrom": 2.151}}, "O": {"In": {"number": 1.611, "median_distance_angstrom": 2.151}, "Si": {"number": 0.549, "median_distance_angstrom": 1.635}, "W": {"number": 0.487, "median_distance_angstrom": 1.82}}, "Si": {"O": {"number": 4.019, "median_distance_angstrom": 1.635}}, "W": {"O": {"number": 4.974, "median_distance_angstrom": 1.82}}}, "spectrum": {"note": "Near and below the gap it includes the defect states that so fast a quench leaves.", "photon_energy_ev": [3.0, 3.5, 4.0, 4.5, 5.0, 5.5, 6.0, 6.5, 7.0], "epsilon_2": [0.0, 0.001, 0.085, 0.264, 0.743, 1.515, 2.301, 2.766, 2.787]}, "notes_on_the_results": {"remarks": ["HSE06's highest filled and lowest empty levels at Γ, which may be a defect's, lie 3.55, 3.78, 3.58, 3.69 eV apart in the cells. It puts the six levels on each side of the gap 1.12 eV further apart, on average, than r²SCAN does.", "Tauc's line is fitted to the cells' mean r²SCAN spectrum of independent electrons, raised by that much, where α is 30,000 to 200,000 cm⁻¹. α first reaches 10,000 cm⁻¹ at 4.10 eV and 100,000 cm⁻¹ at 5.10 eV.", "The cells' own indices are 1.870, 1.903, 1.885, 1.862, and those cells' mean density is 5.657 g/cm³."]}, "run_times": ["melt and quench on the learned potential PET-MAD-S 1.6 (with VASP's single points, to correct its pressure), 6 runs (96 to 101 atoms): 3,456 to 5,032 s each on 16 vCPUs (AMD EPYC).", "r²SCAN+rVV10 relaxation in VASP, 6 runs (96 to 101 atoms): 501 to 4,022 s each on 16 vCPUs (AMD EPYC, Intel Xeon).", "r²SCAN response to a field in VASP, 4 runs (96 to 101 atoms): 1,204 to 3,341 s each on 16 vCPUs (AMD EPYC, Intel Xeon).", "r²SCAN+rVV10 force constants in VASP, 4 runs (96 to 101 atoms): 832 to 1,239 s each on 16 vCPUs (AMD EPYC).", "r²SCAN+rVV10 elastic constants in VASP, 6 runs (96 to 101 atoms): 1,565 to 1,987 s each on 16 vCPUs (AMD EPYC).", "HSE06 levels in VASP, 4 runs (96 to 101 atoms): 316 to 395 s each on 16 vCPUs (AMD EPYC).", "r²SCAN optical spectrum in VASP, 4 runs (96 to 101 atoms): 1,097 to 2,611 s each on 16 vCPUs (AMD EPYC, Intel Xeon).", "r²SCAN response to a field in VASP (again, by damped steps, as the Born charges had missed their sum rule) (97 atoms): 6,365 s on 16 vCPUs (AMD EPYC)."]}